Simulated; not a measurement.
{"formula": "Cd5GeBr12", "space_group": "C2/m", "property": "Bader charges", "method": {"name": "r²SCAN+rVV10, with Bader's analysis of the density", "program": "our DFT code", "known_error": "In our tests on over 100 crystals, our DFT code's and VASP's mean charges of an element differed by 0.01 e in the median, and by about 0.3 e at most, in perchlorates, where our DFT code's match a calculation with all the electrons."}, "notes": ["A Bader charge is not an oxidation state: in a salt it's usually smaller, and in an alloy it also counts how the atoms share the space.", "Our own script averages the atoms' charges, and gives any maximum of the density on a bond between two like atoms of a non-metal or metalloid to those atoms.", "The remaining notes are on the crystal's structure and ground state.", "The gap of a halide in r²SCAN+rVV10 is typically 25 to 35% too narrow, by our tests."], "values": {"mean_charges_e": {"Cd": 1.08, "Ge": 1.0, "Br": -0.53}, "mean_basin_volumes_Å3": {"Cd": 16.9, "Ge": 17.5, "Br": 34.6}}, "structure": {"cell": {"a": 6.901, "b": 11.954, "c": 12.793, "beta": 100.36}, "sites": [["Cd", "2a", 0, 0, 0], ["Cd", "4g", 0, 0.3334, 0], ["Cd", "4h", 0, 0.1666, 0.5], ["Ge", "2d", 0, 0.5, 0.5], ["Br", "4i", 0.205, 0, 0.6258], ["Br", "4i", 0.3748, 0, 0.1245], ["Br", "8j", 0.1253, 0.1666, 0.8757], ["Br", "8j", 0.2104, 0.3315, 0.6258]], "relaxed_in": "r²SCAN+rVV10", "starting_structure": "a calculated one from the Alexandria database"}, "ground_state": {"method": "r²SCAN+rVV10", "program": "our DFT code", "energy_above_hull_meV_per_atom": 5, "magnetic_order": "none"}, "run_times": {"this_property": ["Our DFT code, r²SCAN+rVV10 single point with Bader charges (18 atoms, 105 k-points): 37 s on 16 vCPUs (Intel Xeon)."]}}